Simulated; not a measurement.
{"film": "amorphous In–Ga oxide (In:Ga = 1:2)", "defect": "one added H", "series": "Added H atoms in amorphous In–Ga oxide (In:Ga = 1:2), from site to site", "method": "Plane-wave PAW DFT in our DFT code, at the one k-point (¼, ¼, ¼) and at the film's own fixed lattice. r²SCAN found the structures, with the middle of a smooth cutoff at 330 eV in the searches and then at 540 eV. HSE06, DD-PBE0 and HISS are single points at those structures, at 510 eV. DD-PBE0 has 1/ε∞ = 0.284 of exact exchange, by the film's calculated ε∞, and HISS is a double range-separated hybrid. An even number of electrons was relaxed without spin, and then tested for a lower magnetic state in r²SCAN, but in the hybrids only at saddles with a narrow gap. \"HSE06, relaxed\" is no single point, but has each structure converged again in HSE06. At each charge DFT relaxed starting structures about the site, and for a full shell that stayed there a learned potential proposed more. The lowest form at the site was taken, which needn't be the lowest in the cell. Where hops were searched, it then settled, step by step, into any lower minimum that it reaches with its electrons kept, either over less than 0.2 eV or, if that minimum is no hop away, by a way no higher than its lowest hop. Values are for the settled form unless they say otherwise. H was searched throughout one sphere, of radius 3.5 Å about an O, so its forms lie at different places. At +1 it's a hydroxyl. At −1 it was searched as H⁻ on metal, and separately as a hydroxyl beside two electrons that metals trap within 4.2 Å of the H, and a level takes the lower of those in each method unless it says otherwise. That second search mostly began by drawing two metals together as the O between them made way. It had no learned potential, hops or settling, so how fast its form arises is unknown, and charge 0 wasn't started from it. A hop moves an O or H by over 1.5 Å to another site, or changes what an H is bonded to. It keeps any trapped electrons at every minimum and saddle on its way, and in r²SCAN has a barrier back of at least 0.15 eV. Its barrier is r²SCAN's highest saddle over the start, with no zero-point energy or correction for images. Where it has several, those within 0.1 eV of that one were tested too, and some lower ones, as where its prefactor is large. Its rate adds the waiting time over any of them that lengthens the wait by a quarter or more in some method. An untested one may still be the slowest. A rate is along that one way, and counts no time in any minimum but the start. A hop's end may fall further. A single hop may be undone, so these aren't the activation energies of diffusion. Climbing-image nudged elastic bands (NEBs) ran towards the likeliest neighbouring minima. A saddle was sought at each hump, and any that converged was relaxed down both sides, until saddles, or NEBs with no hump, joined the two ends, or a few rounds had run. The lowest hops found are given, with each sort of end in turn. Rates are from harmonic transition-state theory with quantum modes and no thermal expansion, times Skodje and Truhlar's tunnelling factor for a parabolic barrier. A prefactor is one saddle's rate divided by exp(−barrier/kT), so it includes the zero-point energy, which the barrier leaves out. Every method's rate has r²SCAN's prefactor, in which any other mode within 15 cm⁻¹ of zero counts as 15. The modes are the whole cell's, at the lower cutoff. Structures and charges are r²SCAN's. In, Ga and Zn count as bonded to O within 2.65, 2.35 and 2.5 Å, and to H within 2.45, 2.2 and 2.25. A bond to O is broken or made if it passes that by 0.15 Å on both sides. Coordinates are in Å from the O, the vacant site, the H or the middle of two H.", "film's_making": "The film is modelled by 8 cubic, periodic and stoichiometric cells of 180 atoms, with no surface and no hydrogen of their own. A learned potential cooled each from a melt, at 10 K/ps from 1,900 to 700 K, at no pressure. r²SCAN relaxed the cells to zero pressure, though a cube keeps a shear stress of about 1 GPa, and aged them: it put a vacancy (neutral, and +2) or a proton at each O, or a hydride beside each metal atom, relaxed, undid that and relaxed again, and kept any form that was over 0.04 eV lower with no O–O or metal–metal bond. A wider search can still find lower ones. A sputtered or ALD film isn't made so, and its structure may differ.", "known_errors": "At 34 sites r²SCAN's search was repeated with twice the effort and another seed. Of their 50 lowest barriers, 37 stayed within 0.05 eV. The rest moved by a median of 24%, and three several-fold, mostly as the defect began in another form. At the full cutoff and with opposite finite differences, 12 hops' r²SCAN prefactors moved by 0.08 of a decade (root mean square; 20%), but the harmonic approximation itself wasn't tested. Converged again in cells eight times as large, in r²SCAN at the lower cutoff, 61 barriers moved by 0.10 eV (root mean square; 12% of their mean), and most where the defect rearranges the film widely. Nine more had saddles whose filled level lay over r²SCAN's conduction edge or within 0.3 eV of it, and at least four of those ionised. Even with their electrons kept at the defect, the nine fell by 25% on average (17% in HSE06 at those structures), and two by over 75%. At the same structures, 31 r²SCAN barriers differed in VASP by 0.05 eV (root mean square; 6%). Against the RPA at the same structures, 36 barriers of defects with H were on average 12% lower in r²SCAN, and 7 to 8% in HSE06 and DD-PBE0, while HISS's scattered by 12%. For 24 of bare vacancies, the root mean square difference was 5% in HSE06 and DD-PBE0, 10% in r²SCAN and 14% in HISS. ", "lab_check": "We found no measurement of single hops in a film, or of H⁻'s, so only H⁺'s long-range diffusion was tested. For H⁺ in crystalline In₂O₃, HSE06's diffusivity at 450 °C was 6 times the measured one, within our bar of 30 times, but its activation energy was 44% (0.21 eV) too high, which misses our bar of 25%. In amorphous InGaZnO₄, HSE06's diffusivity (a geometric mean of eight cells) was off from four measured ones by a factor of 12 (from the logarithms' root mean square), within the bar of 30, being about 12 times too low at 100 °C and 19 times too high at 400. Its activation energy was 54% (0.44 eV) over the slope through those four, which misses the bar of 25%, and the other methods' were 46 to 68% over. The search was widened after the first comparison, in which HSE06 had a factor of 14 and 61%. The four are from one study, by way of a later paper's figure, of films rich in H whose ratio we took to be 1:1:1, and don't lie on one line: deuterium's slope up to 200 °C is 0.89 eV, and H's from 300 °C is 1.29. In crystalline ZnO, where we set no bar as measured slopes disagree, HSE06's diffusivity at 300 °C was about 85 times two measured ones, which traps may lower. Models of films' anneals and transistors' drift that were built on like calculations have missed their tests against measurements.", "cell": {"atoms": "In24 Ga48 O108", "side_Å": 12.97, "film's_density_g/cm³": 5.82}, "site": "cell 3, site 121, an O that was chosen at random, apart from its cell's others", "charges": [{"charge": "+1", "start": {"hydrogen_is": "a hydroxyl", "hydrogen": [{"nearest_O_Å": 0.98, "next_O_Å": 1.79, "between_those_O_Å": 2.7, "nearest_O's_metals": "Ga at 1.88 Å (4 O), In at 2.21 Å (6 O)", "Bader_charge_e": 0.63}]}, "search": "37 relaxations at neighbouring places, 32 NEBs and 33 saddles", "hops": [{"hop": "the proton moves to another O", "saddles_on_the_way": 1, "H_moves_Å": [1.26], "film's_change": {"furthest_move": "Ga by 1.19 Å", "move_over_0.5_Å": "1 Ga", "bonds_broken": "2 Ga–O", "bonds_made": "1 Ga–O"}, "saddle": {"its_unstable_mode_moves_most": "Ga", "hydrogen": [{"nearest_O_Å": 1.04, "next_O_Å": 1.43, "between_those_O_Å": 2.44, "nearest_O's_metals": "Ga at 1.92 Å (4 O), Ga at 2.31 Å (4 O), In at 2.39 Å (6 O)", "Bader_charge_e": 0.62}], "atoms_within_3.5_Å_of_the_moving_H_xyz": "H 0.00 0.00 0.00; O 0.65 0.09 0.81; O -1.20 -0.21 -0.76; Ga -0.46 1.45 1.58; O 0.70 -2.07 -0.89; Ga 0.27 -2.18 0.85; Ga -0.39 -1.28 -2.20; Ga -2.70 -0.76 0.49; O -2.03 0.46 1.98; In 2.73 0.96 0.01; O -1.54 -2.24 1.20; O -1.01 2.84 0.40; O 1.63 2.71 0.27; O -0.27 2.09 -2.39; In -2.17 1.10 -2.08; O 3.35 -0.98 -0.29", "imaginary_wavenumber_cm⁻¹": 125}, "end": {"hydrogen_is": "a hydroxyl", "hydrogen": [{"nearest_O_Å": 1.0, "next_O_Å": 1.57, "between_those_O_Å": 2.51, "nearest_O's_metals": "Ga at 2.06 Å (5 O), Ga at 2.13 Å (6 O), In at 2.14 Å (5 O)", "Bader_charge_e": 0.61}]}, "end_over_the_start_eV": {"r²SCAN": 0.21, "HSE06": 0.21, "DD-PBE0": 0.21, "HISS": 0.17, "HSE06, relaxed": 0.23}, "barrier_eV": {"r²SCAN": 0.54, "HSE06": 0.55, "DD-PBE0": 0.55, "HISS": 0.53, "HSE06, relaxed": 0.56}, "barrier's_range_across_methods": {"eV": 0.03, "percent_of_their_mean": 6}, "zero-point_change_eV": -0.03, "rates": {"100 °C": {"prefactor_THz": 13.0, "log10_of_the_rate_per_second": {"r²SCAN": 5.8, "HSE06": 5.7, "DD-PBE0": 5.7, "HISS": 6.0, "HSE06, relaxed": 5.5}, "range_in_decades": 0.4, "H's_rate_over_D's": 1.3}, "250 °C": {"prefactor_THz": 9.8, "log10_of_the_rate_per_second": {"r²SCAN": 7.8, "HSE06": 7.7, "DD-PBE0": 7.7, "HISS": 7.9, "HSE06, relaxed": 7.6}, "range_in_decades": 0.3, "H's_rate_over_D's": 1.3}, "400 °C": {"prefactor_THz": 8.3, "log10_of_the_rate_per_second": {"r²SCAN": 8.9, "HSE06": 8.8, "DD-PBE0": 8.8, "HISS": 9.0, "HSE06, relaxed": 8.7}, "range_in_decades": 0.2, "H's_rate_over_D's": 1.2}}}, {"hop": "the proton moves to another O", "saddles_on_the_way": 1, "H_moves_Å": [1.17], "film's_change": {"furthest_move": "Ga by 1.30 Å", "move_over_0.5_Å": "2 Ga", "bonds_broken": "3 Ga–O", "bonds_made": "2 Ga–O"}, "saddle": {"its_unstable_mode_moves_most": "H", "hydrogen": [{"nearest_O_Å": 1.173, "next_O_Å": 1.31, "between_those_O_Å": 2.35, "nearest_O's_metals": "Ga at 1.90 Å (5 O), Ga at 1.92 Å (4 O), In at 2.22 Å (6 O)", "Bader_charge_e": 0.6}], "atoms_within_3.5_Å_of_the_moving_H_xyz": "H 0.00 0.00 0.00; O -0.21 -1.04 -0.51; O 0.13 0.59 1.16; Ga -0.51 -1.23 1.37; O -2.06 0.79 -0.22; Ga -1.76 -0.75 -1.56; O 2.57 -0.31 -0.18; In 2.12 1.68 0.06; Ga -1.21 1.93 1.49; In 1.69 -1.86 -1.30; O 0.75 -0.70 -3.00; O -2.25 -1.66 1.55; O 0.64 -1.86 2.60; O 0.86 3.27 0.39", "imaginary_wavenumber_cm⁻¹": 1020}, "end": {"hydrogen_is": "a hydroxyl", "hydrogen": [{"nearest_O_Å": 0.974, "next_O_Å": 2.14, "between_those_O_Å": 2.67, "nearest_O's_metals": "Ga at 1.94 Å (4 O), Ga at 1.99 Å (5 O), In at 2.31 Å (6 O)", "Bader_charge_e": 0.59}]}, "end_over_the_start_eV": {"r²SCAN": 1.24, "HSE06": 1.27, "DD-PBE0": 1.27, "HISS": 1.31, "HSE06, relaxed": 1.28}, "barrier_eV": {"r²SCAN": 1.52, "HSE06": 1.54, "DD-PBE0": 1.56, "HISS": 1.64, "HSE06, relaxed": 1.56}, "barrier's_range_across_methods": {"eV": 0.12, "percent_of_their_mean": 8}, "zero-point_change_eV": -0.11, "rates": {"100 °C": {"prefactor_THz": 1500.0, "log10_of_the_rate_per_second": {"r²SCAN": -5.4, "HSE06": -5.7, "DD-PBE0": -5.9, "HISS": -7.0, "HSE06, relaxed": -5.9}, "range_in_decades": 1.6, "H's_rate_over_D's": 4.4}, "250 °C": {"prefactor_THz": 480.0, "log10_of_the_rate_per_second": {"r²SCAN": 0.0, "HSE06": -0.2, "DD-PBE0": -0.4, "HISS": -1.1, "HSE06, relaxed": -0.3}, "range_in_decades": 1.2, "H's_rate_over_D's": 2.8}, "400 °C": {"prefactor_THz": 270.0, "log10_of_the_rate_per_second": {"r²SCAN": 3.1, "HSE06": 2.9, "DD-PBE0": 2.7, "HISS": 2.2, "HSE06, relaxed": 2.8}, "range_in_decades": 0.9, "H's_rate_over_D's": 2.3}}}], "notes": ["The search ended while the defect was still finding lower forms, so few of this one's hops were tried."]}, {"charge": "−1", "start": {"hydrogen_is": "H on metal", "hydrogen": [{"nearest_O_Å": 2.463, "its_metals": "In at 1.81 Å (5 O), Ga at 1.89 Å (4 O)", "Bader_charge_e": -0.48}]}, "search": "22 relaxations at neighbouring places, 13 NEBs and 22 saddles", "ionising": "It can give electrons to the conduction band, as it becomes a hydroxyl. In r²SCAN the lowest such way found has its top 1.48 eV over the start. That is only an upper bound, and has no rate, since the band lies well over its true edge at this k-point.", "hops": [{"hop": "H moves among the metals", "saddles_on_the_way": 1, "H_moves_Å": [2.88], "film's_change": {"furthest_move": "O by 0.62 Å", "move_over_0.5_Å": "2 O", "bonds_broken": "1 In–O", "bonds_made": "1 In–O"}, "saddle": {"its_unstable_mode_moves_most": "H", "hydrogen": [{"nearest_O_Å": 2.291, "its_metals": "Ga at 1.69 Å (4 O), In at 2.20 Å (5 O), In at 2.21 Å (5 O)", "Bader_charge_e": -0.49}], "atoms_within_3.5_Å_of_the_moving_H_xyz": "H 0.00 0.00 0.00; Ga 0.32 0.54 -1.56; In 0.52 -2.09 0.45; In 0.70 1.44 1.52; O -1.08 -0.69 -1.90; O 1.49 1.69 -0.49; O 1.30 -0.55 1.87; O -1.51 -1.71 0.81; Ga -2.47 -0.78 -0.52; O -1.11 0.60 2.73; O 1.68 -0.04 -2.70; Ga -1.83 -1.09 2.51; O 0.65 -2.96 -1.45; O -0.19 2.12 -2.60; O -3.24 0.28 1.06", "imaginary_wavenumber_cm⁻¹": 374}, "end": {"hydrogen_is": "H on metal", "hydrogen": [{"nearest_O_Å": 2.393, "its_metals": "Ga at 1.82 Å (4 O), In at 2.00 Å (5 O)", "Bader_charge_e": -0.5}]}, "end_over_the_start_eV": {"r²SCAN": 0.21, "HSE06": 0.29, "DD-PBE0": 0.31, "HISS": 0.42, "HSE06, relaxed": 0.29}, "barrier_eV": {"r²SCAN": 0.85, "HSE06": 0.96, "DD-PBE0": 1.0, "HISS": 1.16, "HSE06, relaxed": 0.95}, "barrier's_range_across_methods": {"eV": 0.31, "percent_of_their_mean": 31}, "zero-point_change_eV": -0.06, "rates": {"100 °C": {"prefactor_THz": 46.0, "log10_of_the_rate_per_second": {"r²SCAN": 2.2, "HSE06": 0.8, "DD-PBE0": 0.2, "HISS": -2.0, "HSE06, relaxed": 0.8}, "range_in_decades": 4.2, "H's_rate_over_D's": 1.4}, "250 °C": {"prefactor_THz": 35.0, "log10_of_the_rate_per_second": {"r²SCAN": 5.3, "HSE06": 4.3, "DD-PBE0": 3.9, "HISS": 2.4, "HSE06, relaxed": 4.4}, "range_in_decades": 3.0, "H's_rate_over_D's": 1.3}, "400 °C": {"prefactor_THz": 31.0, "log10_of_the_rate_per_second": {"r²SCAN": 7.1, "HSE06": 6.3, "DD-PBE0": 6.0, "HISS": 4.8, "HSE06, relaxed": 6.4}, "range_in_decades": 2.3, "H's_rate_over_D's": 1.3}}}, {"hop": "from H on metal to a hydroxyl", "saddles_on_the_way": 1, "H_moves_Å": [2.32], "film's_change": {"furthest_move": "In by 0.43 Å", "bonds_broken": "1 In–O"}, "saddle": {"its_unstable_mode_moves_most": "H", "hydrogen": [{"nearest_O_Å": 1.306, "next_O_Å": 2.27, "between_those_O_Å": 2.85, "nearest_O's_metals": "Ga at 1.85 Å (4 O), In at 2.06 Å (6 O), In at 2.62 Å (5 O)", "its_metals": "In at 1.88 Å (5 O), Ga at 2.17 Å (4 O)", "Bader_charge_e": 0.0}], "atoms_within_3.5_Å_of_the_moving_H_xyz": "H 0.00 0.00 0.00; O 0.28 0.17 1.27; In -0.56 -1.77 -0.29; Ga -0.64 0.78 -1.93; O -0.10 2.13 -0.76; Ga 2.04 -0.31 0.96; In -0.45 2.09 1.33; O 1.55 -2.06 0.78; O -2.51 -1.12 0.35; O 2.99 0.28 -0.43; O -2.13 -0.28 -2.27; O 0.61 0.41 -3.25; O -2.25 1.12 2.34", "imaginary_wavenumber_cm⁻¹": 1381}, "end": {"hydrogen_is": "a hydroxyl", "hydrogen": [{"nearest_O_Å": 0.991, "next_O_Å": 1.77, "between_those_O_Å": 2.75, "nearest_O's_metals": "Ga at 1.94 Å (4 O), In at 2.15 Å (6 O), Ga at 2.34 Å (5 O)", "Bader_charge_e": 0.59}], "trapped_electrons": {"of_the_highest_filled_level": "In with 4 O has 21% (and gains 0.65 e), Ga with 4 O has 5% (and gains 0.11 e)", "closest_of_those_metals": "In–Ga at 3.14 Å, against 3.54 in the perfect film"}}, "end_over_the_start_eV": {"r²SCAN": 1.32, "HSE06": 1.41, "DD-PBE0": 1.53, "HISS": 1.83}, "barrier_eV": {"r²SCAN": 1.69, "HSE06": 1.73, "DD-PBE0": 1.8, "HISS": 2.0, "HSE06, relaxed": 1.73}, "barrier's_range_across_methods": {"eV": 0.31, "percent_of_their_mean": 17}, "zero-point_change_eV": -0.08, "rates": {"100 °C": {"prefactor_THz": 3400.0, "log10_of_the_rate_per_second": {"HSE06": -7.9, "DD-PBE0": -8.7, "HISS": -11.5, "HSE06, relaxed": -7.8}, "range_in_decades": 3.7, "H's_rate_over_D's": 3.9}, "250 °C": {"prefactor_THz": 1100.0, "log10_of_the_rate_per_second": {"HSE06": -1.7, "DD-PBE0": -2.3, "HISS": -4.3, "HSE06, relaxed": -1.6}, "range_in_decades": 2.6, "H's_rate_over_D's": 2.2}, "400 °C": {"prefactor_THz": 700.0, "log10_of_the_rate_per_second": {"HSE06": 1.9, "DD-PBE0": 1.4, "HISS": -0.2, "HSE06, relaxed": 1.9}, "range_in_decades": 2.0, "H's_rate_over_D's": 1.8}}, "notes": ["At the saddle, in r²SCAN, the highest filled level lies over the conduction edge or within 0.3 eV of it, so in a larger cell the band may take its electrons.", "At the end, in r²SCAN, HSE06 and HISS, the highest filled level lies over the conduction edge or within 0.3 eV of it, so in a larger cell the band may take its electrons.", "At the end, relaxing in HSE06 led to another structure, with a move of 0.7 Å, so that has no value."]}]}], "note_on_the_runs": "A run of rough relaxations has up to four, with the time of all and the steps of the longest.", "run_times": ["rough r²SCAN relaxations of a search, in our DFT code, 11 runs (181 atoms): 58 to 393 s each on 8 vCPUs (AMD EPYC).", "rough r²SCAN bands, with their saddles and descents, in our DFT code, 45 runs (181 atoms): 119 to 1,723 s each on 8 vCPUs (AMD EPYC).", "rough r²SCAN relaxations of a search, in our DFT code, 5 runs (181 atoms): 381 to 649 s each on 4 vCPUs (AMD EPYC, Intel Xeon).", "r²SCAN saddle search and single point, in our DFT code, 5 runs (181 atoms): 249 to 836 s each on 8 vCPUs (AMD EPYC, Intel Xeon).", "single points in HSE06, DD-PBE0, HISS, with the search for lower states, in our DFT code, 6 runs (181 atoms): 44 to 125 s each on one H100.", "HSE06 saddle search and single point, in our DFT code, 3 runs (181 atoms): 29 to 34 s each on one H100.", "r²SCAN relaxation and single point, in our DFT code, 4 runs (181 atoms): 228 to 356 s each on 8 vCPUs (AMD EPYC, Intel Xeon).", "HSE06 relaxation and single point, in our DFT code, 2 runs (181 atoms): 27 to 32 s each on one H100.", "the whole cell's rough r²SCAN force constants, by finite differences, in our DFT code, 4 runs (181 atoms): 196 to 233 s each on one H100.", "HSE06 saddle search and single point, in our DFT code (181 atoms): 808 s on 16 vCPUs (Intel Xeon).", "single points in HSE06, DD-PBE0, HISS, with the search for lower states, in our DFT code, 2 runs (181 atoms): 726 to 3,516 s each on 16 vCPUs (AMD EPYC, Intel Xeon).", "HSE06 relaxation and single point, in our DFT code, 2 runs (181 atoms): 384 to 576 s each on 16 vCPUs (AMD EPYC).", "the whole cell's rough r²SCAN force constants, by finite differences, in our DFT code, 3 runs (181 atoms): 11,945 to 29,148 s each on 4 vCPUs (AMD EPYC, Intel Xeon).", "single points in r²SCAN, HSE06, DD-PBE0, HISS, with the search for lower states, in our DFT code, 2 runs (181 atoms): 45 to 57 s each on one H100."]}